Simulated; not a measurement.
{"material": "amorphous C₆₀B₃₀H₁₀ at 1.807 g/cm³", "nominal_atomic_percent": {"B": 30.0, "C": 60.0, "H": 10.0}, "how_its_cells_were_made": "Learned potentials (NEPs) cooled 6 melts of about 110 atoms (starting temperature 3700 to 4000 K) at 8 to 35 K/ps, at the stated density. Of several coolings of each, the amorphous one of lowest energy was annealed by the learned potential PET-MAD. The amorphous ones were 6 from NEP89. VASP, in r²SCAN+rVV10 without spin, then relaxed each glass's atoms at 0 K. Springs hindered gas molecules from forming while it was hot. The density is an input. So fast a quench leaves far more dangling bonds than a real film has, and the composition may really crystallise or unmix.", "cell": "Number 6 of 6. One cell's values scatter about the glass's.", "atoms_in_the_cell": {"B": 33, "C": 66, "H": 11}, "structure": {"method": "A learned potential's quench, last relaxed in r²SCAN+rVV10 by our DFT code.", "cubic_cell_side_angstrom": 10.217, "positions_angstrom": {"B": [[6.45, 1.75, 6.42], [2.39, 6.47, 2.0], [9.12, 1.13, 6.07], [10.09, 2.85, 9.42], [8.68, 7.75, 6.59], [0.12, 5.88, 5.05], [2.2, 4.06, 4.95], [7.93, 8.62, 0.25], [5.73, 0.01, 4.39], [3.51, 0.45, 9.61], [3.72, 6.69, 3.4], [7.33, 10.05, 7.43], [9.3, 9.21, 9.1], [4.55, 3.39, 5.89], [0.15, 3.18, 3.24], [9.0, 2.24, 1.0], [7.28, 9.86, 2.43], [10.17, 1.22, 10.19], [4.04, 3.41, 3.32], [2.75, 9.11, 3.72], [6.46, 7.46, 1.99], [8.03, 7.2, 1.38], [4.87, 1.61, 10.08], [2.39, 1.06, 7.12], [2.1, 6.95, 9.43], [2.9, 2.7, 0.42], [5.16, 4.1, 0.69], [1.04, 2.58, 7.08], [2.23, 4.49, 8.72], [7.87, 6.99, 9.88], [3.76, 8.58, 8.05], [1.25, 7.64, 3.72], [3.85, 5.65, 4.78]], "C": [[0.86, 0.05, 0.22], [2.69, 1.31, 8.59], [8.08, 8.69, 7.68], [1.69, 8.79, 2.63], [3.93, 7.99, 5.63], [4.52, 3.83, 7.41], [5.02, 1.4, 4.34], [9.94, 1.63, 7.25], [1.88, 7.86, 1.47], [4.37, 9.35, 9.27], [3.55, 8.97, 6.54], [8.09, 4.52, 10.07], [9.51, 1.6, 8.61], [8.96, 1.37, 3.5], [3.48, 4.8, 7.82], [7.2, 0.25, 4.78], [8.45, 0.85, 0.4], [4.2, 6.57, 6.05], [7.62, 0.67, 6.09], [9.53, 8.27, 5.4], [4.04, 8.16, 4.06], [9.25, 5.31, 5.98], [6.43, 2.18, 7.92], [8.53, 6.19, 6.73], [5.25, 0.37, 9.15], [1.23, 3.3, 8.51], [5.28, 8.91, 3.74], [6.21, 8.74, 2.73], [4.21, 4.32, 2.04], [9.86, 5.57, 2.49], [7.84, 0.49, 3.55], [2.23, 2.46, 9.24], [0.09, 7.41, 4.7], [3.08, 7.18, 8.23], [8.91, 3.57, 10.18], [6.02, 5.38, 0.67], [2.99, 4.04, 1.24], [0.54, 9.06, 9.88], [9.39, 2.27, 2.47], [2.12, 6.37, 3.61], [5.11, 3.08, 9.78], [3.78, 4.12, 4.74], [0.37, 4.66, 3.24], [5.31, 2.11, 5.51], [2.29, 5.26, 0.99], [1.41, 7.97, 0.14], [0.48, 2.5, 4.61], [5.32, 3.14, 8.34], [5.57, 6.28, 1.63], [9.66, 1.57, 4.74], [9.13, 6.44, 1.99], [8.89, 0.54, 9.26], [3.59, 1.35, 0.81], [4.44, 5.82, 2.33], [2.4, 10.2, 4.77], [1.36, 5.21, 4.26], [8.07, 8.12, 9.0], [6.28, 0.7, 8.29], [7.87, 9.93, 1.04], [1.35, 2.97, 5.63], [7.28, 5.6, 10.22], [4.15, 1.06, 2.09], [4.27, 1.88, 3.22], [2.04, 5.48, 9.88], [3.53, 6.16, 7.36], [2.8, 10.19, 6.08]], "H": [[9.64, 9.34, 5.19], [1.81, 0.82, 4.44], [7.38, 2.58, 8.27], [0.94, 9.58, 2.53], [9.7, 2.7, 6.93], [7.78, 5.78, 7.42], [5.3, 6.4, 6.13], [4.56, 8.73, 10.16], [4.59, 0.06, 2.16], [9.01, 4.24, 6.05], [1.71, 0.11, 0.88]]}}, "density": {"method": "It's an input.", "g_per_cm3": 1.81}, "pressure": {"method": "The static pressure at that density, in r²SCAN+rVV10 by our DFT code.", "known_error": "It was within 1.5 GPa of VASP's in 19 films. It depends on the quench, and isn't a prediction of a deposited film's stress.", "gpa": -0.3}, "thermal_conductivity": {"method": "Calculated by the harmonic theory of Allen and Feldman, in r²SCAN+rVV10 without spin, by our plane-wave PAW DFT code. That relaxed the cell's atoms again at its volume, to 0.003 eV/Å, and found its force constants by perturbation theory, at 500 eV and the k-point (¼, ¼, ¼). They were interpolated to 4×4×4 wavevectors. The long-ranged forces of the Born charges are left out in this cell, where the filled and empty levels at that k-point, which may be a defect's, lie within 0.5 eV, and the levels there are smeared by 0.05 eV. A mode's diffusivity sums its couplings to the others by the heat flux, and we gave that sum's delta function a Gaussian's standard deviation of 2.3 meV, which is four spacings of the lower half of the modes. The modes have Bose–Einstein statistics, and the structure is frozen at every temperature. Anharmonicity, the long free paths of sound waves, any electrons' heat and a film's interfaces are left out.", "known_error": "It failed its check, and can read far too low. For 17 films of silicon nitride, silicon and carbon at room temperature, it gave a median 0.7 of the measured value, and 0.4 to 1.0 for eight in ten. It told them apart no better than one constant does. Hydrogenated silicon came out at a third of the measured value, and a bulk diamond-like carbon at under a tenth. Three carbon films read 0.8 to 1.5 at room temperature, and 0.4 to 0.9 at 100 K.", "at_300_k_w_per_m_k": 1.35, "along_x_y_and_z_at_300_k_w_per_m_k": [0.883, 1.54, 1.63], "by_temperature_w_per_m_k": {"100 K": 0.422, "150 K": 0.7, "200 K": 0.956, "250 K": 1.17, "300 K": 1.35, "400 K": 1.61, "500 K": 1.77, "600 K": 1.87}}, "run_times": ["r²SCAN+rVV10 relaxation, perturbation theory and Allen–Feldman sums in our DFT code (110 atoms): 428 s on 16 vCPUs (AMD EPYC)."]}